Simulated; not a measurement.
{"property": "core-level binding energies and their shifts (XPS)", "surface": "β-Si₃N₄(0001) with 6.0 OH and 6.0 NH per nm²", "species": "TaCl5 (tantalum pentachloride), adsorbed whole. Its Ta is bonded to 1 O of the surface. It accepts 3 hydrogen bonds. Within the slab 1 O–H bond opened and 1 N–H bond formed.", "series": ["Core levels after adsorption of compounds of Ta on β-Si₃N₄(0001) with 6.0 OH and 6.0 NH per nm², changing the ligands", "Core levels after adsorption of the compounds MCl5 on β-Si₃N₄(0001) with 6.0 OH and 6.0 NH per nm², changing the central atom M", "Core levels after adsorption of TaCl5 on β-Si₃N₄(0001), changing how the surface is ended"], "slab": "The slab was cut from the bulk crystal, with five atomic planes. Its lowest layers are held at the bulk's places, and their cut bonds are capped with H. Its top was annealed with the learned potential PET-MAD-S 1.6, and r²SCAN+rVV10 then chose among several forms. Here its cell has 45 Si, 60 N, 36 H, 9 O, Ta and 5 Cl in all, on 1.50 nm², which makes 0.67 of the added species per nm². The crystal's own narrow channels run straight through the slab, to its held back. Its lowest empty level lies at its back. The clean face is metastable, as a rearranged form of a slab of 150 atoms lies about 5.2 eV lower in r²SCAN+rVV10.", "definition": "A binding energy is the energy that takes one electron out of that atom's core shell, with the other electrons relaxed and the nuclei held, as in the main line of an X-ray photoelectron spectrum (XPS). It counts from the clean face's vacuum level, with the substrate's own lines held where they are on the clean face, as spectra are aligned in practice. A measured spectrum counts from the sample's Fermi level, and so lies several eV lower, so it's the distances between the lines here, the substrate's included, that compare with one. A shift is this line less the other, so that a positive one is a higher binding energy. Its initial-state part is the change in the depth of the shell's Kohn–Sham level without a hole, and its final-state part is the rest, which is negative where the hole is better screened. Satellites, multiplets and vibrations are left out.", "method": "Plane-wave PAW DFT in VASP 6.6.1, in r²SCAN, HSE06 and PBEsol, all on that one structure, with a cutoff of 450 eV, real-space projectors, Gaussian smearing of 0.05 eV, the Γ point, and the Coulomb kernel cut off across the vacuum. The PAW files are Si_GW, N_GW, H, O, Ta_pv and Cl_GW. Each energy is the difference of two self-consistent total energies, with and without the hole (ΔSCF). The hole is spherical and has no spin, and the rest of the core is frozen. The runs have no spin. The electron leaves the slab. Our own classical correction turns the thin slab, with a hole in every cell, into a thick solid with one hole. It treats the hole as a charge in a layered dielectric (after Komsa and Pasquarello, Phys. Rev. Lett. 110, 095505, 2013), whose permittivity is the slab's own answer to a field in r²SCAN. With a hole the bands' fillings are held, with few or no empty bands, so VASP's warnings of too few bands and of their order are expected. The energy is minimised until a step gains under 3 meV, or for at most 16 steps (twice, if those still gain over 30), in PBEsol from the ground state's orbitals, and then in each other functional from the last one's. That aims at the state which grows out of the ground state, though where the hole pulls an empty level down, electrons can drift into it. Charges are Bader's, from critic2, and count the hole's own. They're only a rough guide to a shift, since a hole makes its atom's basin swell, and the border between two atoms of one element moves easily. So a species' gain of Bader electrons overstates what the hole draws from the slab, most of all where its atom is bonded to the surface. A bond here is a distance within about 0.4 Å of the sum of two covalent radii.", "scale": "The calculation gives only differences, so each functional is made to match one measured line of each element, which no shift depends on: Ta 4f7/2 at 21.6 eV from the Fermi level in tantalum (as given by the X-Ray Data Booklet), with HSE06 made to match r²SCAN on TaCl5 gas instead; Cl 2p3/2 at 207.39 eV in HCl gas (as given by Beach, 1985); O 1s at 539.9 eV in H2O gas (as given by Ozaki et al., 2016); N 1s at 405.52 eV in NH3 gas (as given by Jana and Herbert, 2023); Si 2p3/2 at 107.1 eV in SiH4 gas (our estimate from the 107.3 eV that Ozaki et al., 2016 give for Si 2p, which we take for the doublet's centre). ", "known_errors": "Our lab check was on OH, water and small molecules on oxides, half of them on TiO₂. r²SCAN missed 14 measured shifts between two lines of one element in one sample by 0.30 eV on average, or 11% of their mean size (HSE06 by 0.31 eV and PBEsol by 0.29 eV), and by 1.1 at most, and had the right sign in 14 of the 14 of 0.2 eV or more. It missed 4 distances between lines of unlike elements by 0.34 eV on average, or 0.16% (HSE06 by 0.26 eV and PBEsol by 0.53 eV), and by 0.5 at most. That met our own marks. It had no case like this one, with such a species on this sort of substrate, so these values' errors may be larger. A transition metal's own line in a compound is less sure: r²SCAN missed 6 measured shifts of Ti, Cr, Fe and Co between gases by 0.45 eV on average, or 18% (HSE06 by 0.30 eV). The scale of Ta is set in a metallic crystal, and carries over to other materials less well. On such scales r²SCAN's binding energies of gases were off from measurements by -0.1 to +0.1 eV for Sn, -1.2 to -0.3 eV for Ti, -1.1 to -0.3 eV for Cr, +0.3 to +0.4 eV for Fe and +0.2 to +0.9 eV for Co (at most 0.3%), and no other element was tested. A distance between such a line and another element's has that error too, and shifts between like compounds should be surer. On the molecules by which we chose the PAW files, r²SCAN's shifts differed on average from those of all-electron PySCF, whose whole core relaxes, by 0.19 eV for Ta (6%; 3 molecules; 0.07 eV in the final-state part alone), 0.09 eV for Cl (3%; 7 molecules; 0.03 eV in the final-state part alone), 0.03 eV for O (2%; 8 molecules; 0.05 eV in the final-state part alone), 0.04 eV for N (1%; 8 molecules; 0.02 eV in the final-state part alone) and 0.18 eV for Si (7%; 6 molecules; 0.11 eV in the final-state part alone). In tests on a few insulators and semiconductors, a line moved by 0.03 eV on average and 0.16 at most with the holes twice as far apart, at the same coverage (21 holes, in PBEsol); by 0.03 eV on average and 0.10 at most with a thicker slab (9 holes, in PBEsol); by 0.01 eV on average and 0.08 at most with a finer k-mesh (15 holes, in PBEsol); by 0.03 eV on average and 0.13 at most with a cutoff of 600 eV and exact projectors (9 holes, in r²SCAN). Between our thin slabs of one compound, the distance of the substrate's own lines from each other varies by up to about 0.4 eV (0.7 in SrTiO₃). No shift of a surface species from a free molecule was checked against measurements, and such a one also has the error of the face's vacuum level. The lines are for this coverage, and include the field of the species in the other cells. In three PBEsol tests outside metals, a quarter of the coverage moved a line by 0.14 to 0.37 eV, or 14 to 27% of the species' change to the vacuum level. A line also depends on its structure: bonds 0.02 Å shorter moved one molecule's Hf 4f by 0.22 eV.", "substrate": {"about": "Its own lines are of a hole on one atom near the clean slab's middle, which is only 4 Å under its outermost atoms, moved by their initial-state shifts to the mean of that element's atoms there.", "binding_energy_eV": {"Si 2p3/2": {"r²SCAN": 107.09, "HSE06": 107.14, "PBEsol": 106.93}, "N 1s": {"r²SCAN": 402.82, "HSE06": 402.9, "PBEsol": 402.92}}, "standard_deviation_of_those_atoms'_levels_in_r²SCAN_eV": {"Si": 0.03, "N": 0.1}, "electronic_permittivity_in_the_slab's_middle_in_r²SCAN": 4.0, "change_of_the_vacuum_level_from_the_clean_face's_in_r²SCAN_eV": 0.64}, "lines": [{"line": "Ta 4f7/2", "atom": "Ta1", "which_is": "Ta in TaCl5, bonded to 5 Cl, and to O of the surface", "atoms_like_it_with_itself": 1, "bond_lengths_ang": {"Cl": [2.3, 2.32, 2.32, 2.35, 2.5], "surface O": [2.0]}, "height_over_the_clean_face's_outermost_heavy_atom_ang": 2.0, "doubt": "Its energy was slow to settle, probably as electrons drifted into a level that the hole pulls down. So every functional's value may include some or all of that transfer, and a measured line may be split, or lie higher. ", "binding_energy_eV": {"r²SCAN": 32.29, "HSE06": 32.35, "PBEsol": 31.66}, "shifts": [{"from": "free TaCl5's Ta bonded to 5 Cl", "eV": {"r²SCAN": -1.56, "HSE06": -1.49, "PBEsol": -1.59}, "initial-state_part_in_r²SCAN_eV": -0.47, "final-state_part_in_r²SCAN_eV": -1.09}], "in_r²SCAN": {"bader_charge_without_and_with_the_hole_e": [2.63, 2.35], "species'_gain_of_bader_electrons_with_the_hole": 0.3, "correction_for_the_hole's_images_already_included_eV": 2.38}}, {"line": "Cl 2p3/2", "atom": "Cl2", "which_is": "Cl in TaCl5, bonded to Ta", "atoms_like_it_with_itself": 5, "bond_lengths_ang": {"Ta": [2.5]}, "hydrogen_bonds": ["accepted from O, 2.16 Å from the H", "accepted from O, 2.06 Å from the H"], "height_over_the_clean_face's_outermost_heavy_atom_ang": 1.8, "binding_energy_eV": {"r²SCAN": 204.17, "HSE06": 204.17, "PBEsol": 204.2}, "shifts": [{"from": "free TaCl5's Cl bonded to Ta (the mean of 5 such atoms, at 205.97 eV in r²SCAN, which lie from 205.54 to 206.26)", "eV": {"r²SCAN": -1.8, "HSE06": -1.83, "PBEsol": -1.77}, "initial-state_part_in_r²SCAN_eV": -0.95, "final-state_part_in_r²SCAN_eV": -0.85}], "in_r²SCAN": {"bader_charge_without_and_with_the_hole_e": [-0.65, 0.04], "species'_gain_of_bader_electrons_with_the_hole": 0.15, "range_of_the_like_atoms'_initial-state_shifts_from_this_one_eV": [-0.09, 0.31], "correction_for_the_hole's_images_already_included_eV": 2.36}}, {"line": "O 1s", "atom": "O3", "which_is": "surface O bonded to Si, and to Ta of the species", "atoms_like_it_with_itself": 1, "bond_lengths_ang": {"Si": [1.63], "species Ta": [2.0]}, "hydrogen_bonds": ["accepted from N, 1.79 Å from the H"], "height_over_the_clean_face's_outermost_heavy_atom_ang": 0.0, "binding_energy_eV": {"r²SCAN": 536.63, "HSE06": 536.62, "PBEsol": 536.68}, "in_r²SCAN": {"bader_charge_without_and_with_the_hole_e": [-1.45, -0.87], "correction_for_the_hole's_images_already_included_eV": 2.24}}, {"line": "N 1s", "atom": "N4", "which_is": "surface N bonded to 2 H and 2 Si", "atoms_like_it_with_itself": 1, "bond_lengths_ang": {"H": [1.03, 1.04], "Si": [1.82, 1.84]}, "hydrogen_bonds": ["donated to O, 2.13 Å from the H", "donated to Cl, 2.56 Å from the H", "donated to O, 1.79 Å from the H"], "height_over_the_clean_face's_outermost_heavy_atom_ang": -1.3, "binding_energy_eV": {"r²SCAN": 405.73, "HSE06": 405.83, "PBEsol": 405.61}, "shifts": [{"from": "the substrate's own line", "eV": {"r²SCAN": 2.9, "HSE06": 2.93, "PBEsol": 2.69}, "initial-state_part_in_r²SCAN_eV": 2.33, "final-state_part_in_r²SCAN_eV": 0.57}], "in_r²SCAN": {"bader_charge_without_and_with_the_hole_e": [-1.82, -1.54], "correction_for_the_hole's_images_already_included_eV": 2.07}}], "agreement_of_the_functionals": {"shifts_whose_sign_they_agree_on": 3, "shifts_whose_sign_they_disagree_on": 0, "their_mean_span": "0.13 eV, or 6% of the shifts' mean size"}, "clean_face's_top_atoms'_binding_energies_in_r²SCAN_eV": ["O bonded to H and Si, 0.0 Å deep: 537.84", "N bonded to H and 2 Si, 1.4 Å deep: 403.61", "N bonded to 3 Si, 1.2 Å deep: 402.98", "N bonded to 3 Si, 2.8 Å deep: 403.04"], "structure": {"about": "In Å, with z along the outward normal. The atoms with lines are numbered, and the rest of the species and the slab's nearest atoms follow.", "cell_ang": [[13.158, 0.0, 0.0], [-6.579, 11.395, 0.0], [0.0, 0.0, 23.0]], "atoms": ["Ta1 0.00 0.00 0.00", "Cl2 -2.07 -1.38 -0.24", "O3 0.02 0.09 -2.00", "N4 0.22 -2.28 -3.28", "Cl 1.97 1.23 0.05", "Cl -0.11 -0.20 2.29", "Cl 1.13 -2.05 -0.17", "Cl -1.45 1.81 0.04", "H 1.04 -2.50 -2.69", "H -0.23 -1.54 -2.71", "Si -0.41 0.99 -3.28", "Si -0.83 -3.77 -3.31", "Si 0.76 -1.41 -4.80", "H -1.87 -3.07 -1.39", "H -3.52 -0.33 -1.45", "H 2.30 0.62 -2.62", "N -2.09 1.16 -3.39", "N 0.02 0.13 -4.75", "N 0.26 2.57 -3.18", "N 0.29 -5.04 -3.24", "N -1.71 -3.63 -4.78", "O -1.78 -3.83 -2.01", "N 2.46 -1.25 -4.65", "H -2.54 1.52 -2.56", "N 0.26 -2.26 -6.22", "O 2.42 -3.98 -2.04", "H 4.19 0.72 -1.86", "O -1.75 3.98 -2.00", "Si 1.99 -4.85 -3.34", "O -4.26 -0.07 -2.03", "N 2.64 1.22 -3.37", "N 2.46 -4.03 -4.79"]}, "run_times": ["the ground state of a slab in VASP, in PBEsol and then r²SCAN and then HSE06, with its answer to a field (156 atoms): 1,719 s on 16 vCPUs (AMD EPYC).", "a core hole of a slab in VASP, in PBEsol and then r²SCAN and then HSE06, 4 runs (156 atoms): 721 to 1,819 s each on 16 vCPUs (AMD EPYC, Intel Xeon)."]}